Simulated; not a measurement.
{"formula": "LaCeO2Cl2", "space_group": "P4mm", "property": "electric field gradients and quadrupole couplings", "method": {"name": "r²SCAN+U (U = 1 eV on Ce)", "program": "dft", "known_error": "In our tests on 74 crystals, none a known magnet or with a U, 83 quadrupole couplings lay typically 10% from the measured ones, but small ones can be far off, and in four salts with nearly degenerate d orbitals Fe's Mössbauer splittings were mostly 1.6 to 3 times too large."}, "notes": ["The gradients are for atoms at rest. Vzz is the tensor's principal value of largest size. A coupling is the size of eQVzz/h, for the isotope's tabulated quadrupole moment Q (Stone, IAEA, INDC(NDS)-0833, 2021). A site's number counts its element's sites in the structure's order.", "Spin–orbit coupling is left out, which can move the gradients at and beside Ce. In our tests it moved some heavy elements' by next to nothing, and Bi's in Bi₂Se₃ by over half.", "The remaining notes are on the crystal's structure and ground state.", "In our tests on UO₂, CeO₂ and CeF₃, the gap in r²SCAN+U was about 1 to 3 eV too narrow (against the measured gaps in Chen and Kaltsoyannis, J. Phys. Chem. C 126, 11426, 2022; Lukens et al., Chemical Science, 2023; and Itoh et al., Journal of Luminescence, 2009).", "r²SCAN+U can choose the wrong magnetic order, or give one to a crystal that really has none."], "caution": "The crystal's structure or ground state is in some doubt; see the notes after the results.", "structure": {"cell": {"a": 4.099, "c": 6.923}, "sites": [["La", "1a", 0, 0, 0], ["Ce", "1b", 0.5, 0.5, 0.3481], ["O", "2c", 0.5, 0, 0.1768], ["Cl", "1a", 0, 0, 0.5429], ["Cl", "1b", 0.5, 0.5, 0.8064]], "relaxed_in": "r²SCAN+U (U = 1 eV on Ce)", "starting_structure": "a calculated one from the Open Quantum Materials Database"}, "values": {"sites": {"La": {"Vzz_1e21_V_per_m2": 5.0, "asymmetry": 0.13, "isotope": "139La", "quadrupole_coupling_size_MHz": 24.9, "highest_NQR_line_MHz": 5.33}, "Ce": {"Vzz_1e21_V_per_m2": null}, "O": {"Vzz_1e21_V_per_m2": -0.43, "asymmetry": 0.54, "isotope": "17O", "quadrupole_coupling_size_MHz": 0.266, "highest_NQR_line_MHz": 0.076}, "Cl1": {"Vzz_1e21_V_per_m2": -0.83, "asymmetry": 0.44, "Vzz_axis": "along c (towards a neighbouring La)", "isotope": "35Cl", "quadrupole_coupling_size_MHz": 1.63, "highest_NQR_line_MHz": 0.843}, "Cl2": {"Vzz_1e21_V_per_m2": -0.53, "asymmetry": 0.05, "Vzz_axis": "along c (towards a neighbouring Ce)", "isotope": "35Cl", "quadrupole_coupling_size_MHz": 1.05, "highest_NQR_line_MHz": 0.523}}}, "ground_state": {"method": "r²SCAN+U", "program": "dft", "energy_above_hull_meV_per_atom": 1, "magnetic_order": "ferromagnetic", "kind_of_order_is_decided_in_this_method": false}, "notes_on_the_results": {"notes": ["In 10²¹ V/m², Vzz comes out as +5.86 (asymmetry 0.47) at Ce. That isn't given as a value, since the f shell may be partly filled, and this calculation can't be relied on for which of its orbitals are filled.", "By Löwdin's projections, Cl1's p orbital along the axis of Vzz holds 1.83 electrons, and the two across it 1.83 each on average; Cl2's p orbital along the axis of Vzz holds 1.83 electrons, and the two across it 1.83 each on average. These counts move charge from anions to cations, so they compare only between sites with like neighbours, and to about 0.03 electron. In our tests an imbalance of under 0.2 electron followed the gradient poorly.", "The gradients are those of the magnetic state, whose order, uneven filling of the orbitals or slight distortion can give a site a gradient or an asymmetry that the structure's symmetry forbids. Where it makes a site's atoms differ, the largest is given. Vzz runs from −0.43 to −0.28 at O. An NQR line leaves out the hyperfine field of that order, which would split it.", "The remaining notes are on the crystal's structure and ground state.", "The magnetic order is undecided, since the lowest states are too close to rank with confidence.", "The gap depends on the order: in r²SCAN+U and on the same k-points, another state, with opposed spins and no net moment, has a gap that is 0.15 eV wider.", "The electrons with a U may settle in several states, and this is the lowest that a search found in this cell."]}, "run_times": {"this_property": ["r²SCAN+U single point with electric field gradients (6 atoms, 336 k-points, spin-polarised): 62 s on 4 vCPUs (Intel Xeon).", "r²SCAN+U single point (6 atoms, 336 k-points, spin-polarised): 50 s on 4 vCPUs (Intel Xeon).", "Together these used 7.5 vCPU-minutes."]}}